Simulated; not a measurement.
{"formula": "Cs6Cl5F", "space_group": "C2/m", "property": "relaxed structure and formation energy", "method": {"name": "r²SCAN+rVV10", "program": "dft"}, "notes": ["A learned potential took the relaxation's first steps, and DFT finished it. No distortion of lower symmetry was looked for, except any that an order of spins or orbitals brings, so the crystal may be unstable against one.", "The hull is built from a list of measured and predicted phases of these elements, in the same method. Most of those were relaxed by a learned potential and then loosely by DFT, which in a few left the potential's cell as it was.", "A label such as Cs1 counts that element's sites, in the structure's order.", "The formation energy is relative to bcc Cs, Cl₂ molecules and F₂ molecules.", "Our list of phases has no other structure of this formula, so none was compared.", "The gap of a halide in r²SCAN+rVV10 is typically 25 to 35% too narrow, by our tests."], "structure": {"cell": {"a": 8.288, "b": 14.347, "c": 8.253, "beta": 109.76}, "sites": [["Cs", "4i", 0.2763, 0, 0.7367], ["Cs", "8j", 0.2303, 0.3465, 0.7332], ["Cl", "2a", 0, 0, 0], ["Cl", "4g", 0, 0.3233, 0], ["Cl", "4h", 0, 0.1639, 0.5], ["F", "2d", 0, 0.5, 0.5]], "relaxed_in": "r²SCAN+rVV10", "before_relaxation": {"source": "a calculated one from the Alexandria database", "space_group": "C2/m", "cell": {"a": 8.477, "b": 14.69, "c": 8.453, "beta": 109.48}, "sites": [["Cs", "4i", 0.2741, 0, 0.73], ["Cs", "8j", 0.237, 0.3435, 0.7404], ["Cl", "2a", 0, 0, 0], ["Cl", "4g", 0, 0.3294, 0], ["Cl", "4h", 0, 0.1664, 0.5], ["F", "2d", 0, 0.5, 0.5]]}}, "values": {"formation_energy_eV_per_atom": -2.384, "energy_above_hull_meV_per_atom": 54, "cohesive_energy_eV_per_atom": 3.39, "band_gap_eV": 5.44, "gap_is_direct": true, "least_direct_gap_eV": 5.44, "density_g_per_cm3": 3.57, "volume_Å3_per_atom": 38.48, "magnetic_order": "none", "dimensions_of_bonding": 3, "is_polar": false, "nearest_neighbours_Å": {"Cs–F": 3.11, "Cs–Cl": 3.37}, "neighbours": {"Cs1": "1 F at 3.11 Å and 5 Cl (2 at 3.40, 2 at 3.44 and 1 at 3.65 Å) [CsFCl₅ octahedron, angles 85 to 95°]", "Cs2": "1 F at 3.12 Å and 5 Cl at 3.37 to 3.53 Å [CsFCl₅ octahedron, angles 84 to 96°]", "Cl1": "6 Cs (4 at 3.37 and 2 at 3.65 Å)", "Cl2": "6 Cs (2 at 3.38, 2 at 3.44 and 2 at 3.53 Å)", "Cl3": "6 Cs (2 at 3.40, 2 at 3.41 and 2 at 3.42 Å)", "F": "6 Cs (2 at 3.11 and 4 at 3.12 Å)"}, "lowest_mixture_of_other_formulas": [{"formula": "CsCl", "space_group": "Pm-3m", "share_of_atoms": 0.833, "formation_energy_eV_per_atom": -2.341, "structure_is_from": "the Materials Project"}, {"formula": "CsF", "space_group": "Fm-3m", "share_of_atoms": 0.167, "formation_energy_eV_per_atom": -2.919, "structure_is_from": "the Materials Project"}], "energy_above_that_mixture_meV_per_atom": 54}, "notes_on_the_results": {"notes": ["The relaxed crystal is itself among the listed phases, one from Alexandria.", "No moments survive from a start with parallel spins.", "The band gap is direct, at Γ."], "on_the_method": {"known_error": "On compounds with a large volume per atom in our tests, it missed measured formation enthalpies by 0.06 eV per atom and volumes by 1.7% on average. Its competing phases and elements may have used any of our builds. Put on one zero, their energies agreed within 0.13 meV per atom in nine of ten, but about one magnetic run in fifty ended in another state."}}, "run_times": {"relaxation_and_ground_state": ["The learned potential PET-MAD, first guess at the structure, which DFT may not use (12 atoms): 12 s on 4 vCPUs (Intel Xeon).", "r²SCAN+rVV10 single point (12 atoms, 3×3×3 k-mesh, spin-polarised): 9 s on 4 vCPUs (AMD EPYC).", "r²SCAN+rVV10 relaxation, 2 runs (12 atoms): 6 s (100 k-points, 2 steps) and 10 s (3×3×3 k-mesh, 6 steps) on 16 vCPUs.", "r²SCAN+rVV10 single point with band energies, 2 runs (12 atoms, 3×3×3 k-mesh): 11 s (bands at 75 k-points) and 13 s (bands at 48 k-points) on 16 vCPUs (Intel Xeon).", "Together these used 12 vCPU-minutes."]}}